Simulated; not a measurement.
{"material": "amorphous La₀.₉Ba₀.₁O₁.₄₅ on 4H-SiC", "family": "amorphous insulators on GaN and silicon carbide", "design": {"channel": "4H-SiC", "host": "La", "guest": "Ba", "share": 0.1, "nitrogen": 0}, "what": "band alignment of amorphous La₀.₉Ba₀.₁O₁.₄₅ on 4H-SiC(0001)", "method": "The line-up is the mean of 10 stacks in r²SCAN, and the insulator's edges are the median of 6 vibrating cells in dielectric-dependent PBE0. All were quenched with the learned potential PET-MAD. The channel's edges are HSE06's, with spin–orbit coupling. The code is our DFT code, but for the channel's lattice and spin–orbit shift and the permittivity, which are VASP's. The interfaces are abrupt, with no interlayer. A stack has a gap if r²SCAN gives it over 0.3 eV at its one k-point. The others are averaged in, and the barriers are unsound if they are the majority. The optical permittivity is from r²SCAN in VASP.", "check_against_measurements": {"summary": "Barriers for holes were compared with 18 photoemission values from three groups, mostly of simple oxides on GaN. A change of insulator within one group's values was 0.63 eV off, against 1.03 eV for predicting no change, but among the metal oxides alone it was hardly better than predicting no change. Barriers for electrons failed the same check (1.6 eV off, no better than no change), and oxynitrides, the interface's own dipole and the other properties are unchecked.", "properties": {"barrier for holes": {"bar": "missed, with an error in a change of 0.63 eV, where 0.5 was allowed and predicting no change gives 1.03", "least_change_taken_as_resolved": "0.65 eV"}}, "failed": {"barrier for electrons": "an error in a change of 1.63 eV, against a bar of 0.50 and 1.60 for predicting no change"}}, "known_limit": "Against 12 measured cases on GaN and SiC, ten of this method's conduction edges were within about 0.8 eV, as often high as low. MgO's was about 3 eV too low, and that of an oxide of Al and Ti 1.5 eV too high. So a change in the barrier for electrons between insulators was no better than predicting none.", "caveats": ["By our own rule, a cell is partly crystallised if its cations' strongest Bragg peak is over half a perfect crystal's. Glassy ones have 0.15 to 0.4 of it, and some lie between.", "The hybrid's gaps of these glasses can miss those of real films by about 2 eV either way. Silica's is 9.9 eV against a measured 8.9 (Afanas'ev and Stesmans, 2000), and MgO's barriers on GaN are 2.3 eV for holes and 0.1 for electrons, against a measured 1.2 and 2.8 (Supardan and colleagues, 2019)."], "caution": "Some of these results are doubtful; see the notes after them.", "percent_of_stacks_with_a_gap": 100.0, "channel_gap_ev": 3.137, "values": {"electron_barrier_ev": 0.096, "hole_barrier_ev": 1.708, "insulator_gap_ev": 4.942, "density_g_cm3": 5.847, "optical_permittivity": 4.085}, "standard_errors_of_sampling": {"electron_barrier_ev": 0.203, "hole_barrier_ev": 0.195, "insulator_gap_ev": 0.078, "density_g_cm3": 0.05, "optical_permittivity": 0.033}, "partly_crystallised_but_counted_with_the_rest": {"stacks": "5 of 10", "cells_of_the_glass": "1 of 6"}, "definitions": "The barrier for holes is the channel's valence edge less the insulator's, and that for electrons is the insulator's conduction edge less the channel's. By our own rule, the glass's valence edge passes over one filled level for every 20 anions, which in oxides usually puts it 0.2 to 0.7 eV under the highest, and with nitrogen can put it further. Its conduction edge passes over up to as many empty levels that are spread over fewer than ten atoms.", "notes_on_the_results": {"caveats": ["Half or more of this design's stacks partly crystallised, so its mean barriers aren't those of a wholly amorphous insulator."]}, "run_times": ["r²SCAN and HSE06 on the channel's crystal in our DFT code (8 atoms): 8 s on 16 vCPUs (Intel Xeon).", "melt, quench and vibrations of the glass with PET-MAD, 6 runs (93 atoms): 1,016 to 1,353 s each on 4 vCPUs (AMD EPYC).", "r²SCAN relaxation of the glass in our DFT code, 6 runs (93 atoms): 208 to 926 s each on 16 vCPUs (Intel Xeon).", "levels of the glass in our DFT code, once with HSE06 and twice with dielectric-dependent PBE0, 6 runs (93 atoms): 450 to 1,566 s each on 16 vCPUs (Intel Xeon).", "melt and quench of the insulator on the channel with PET-MAD, 10 runs (261 atoms): 1,028 to 2,006 s each on 16 vCPUs (AMD EPYC).", "r²SCAN relaxation of the stack in our DFT code, 10 runs (357 atoms): 230 to 649 s each on 16 vCPUs (Intel Xeon)."]}